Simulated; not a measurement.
{"series": "Ions by the loss of SH from MH2(SH), in the gas", "what_changes": "the central atom, M", "about": "These values are gathered from the members' own records, and the series may have further members that aren't given here. A pair of members is compared in the methods that have both. The methods disagree on it if two put it in opposite orders, each by more than any stated margin, and it's otherwise too close to tell if one is within that margin. Signs are counted likewise. A percentage is null where the mean size is within the margin. Agreement between methods doesn't show that they're right.", "quantities": [{"quantity": "the threshold at 0 K of dissociative attachment, with the electron on what is lost, in eV", "methods_and_checks": ["A threshold is the least energy that an electron has to bring for the parts at rest, with no barrier or resonance calculated, and a negative one means that the step gives out energy. Single points in PySCF, in a triple-zeta basis with diffuse functions (quadruple zeta for CCSD(T)), on ωB97X-D3(BJ) structures, with a shared spin–orbit shift and, unless the value is vertical, zero-point energy. A member may never have been made. Each ion has the lowest form that any start reached. Other isomers weren't searched for, and may lie lower. Thresholds of attachment aren't checked against measurements."], "members": [{"member": "e⁻ + AlH2(SH) → AlH2 + SH⁻", "ωB97M-V": 1.92, "PBE0-D3(BJ)": 1.82, "r²SCAN-D4": 1.79, "B2GP-PLYP-D3(BJ)": 1.89, "CCSD(T)": 1.88}, {"member": "e⁻ + SiH2(SH) → SiH2 + SH⁻", "ωB97M-V": 0.48, "PBE0-D3(BJ)": 0.87, "r²SCAN-D4": 0.96, "B2GP-PLYP-D3(BJ)": 0.7, "CCSD(T)": 0.55}, {"member": "e⁻ + PH2(SH) → PH2 + SH⁻", "ωB97M-V": 0.58, "PBE0-D3(BJ)": 0.61, "r²SCAN-D4": 0.49, "B2GP-PLYP-D3(BJ)": 0.53, "CCSD(T)": 0.49}, {"member": "e⁻ + AsH2(SH) → AsH2 + SH⁻", "ωB97M-V": 0.28, "PBE0-D3(BJ)": 0.39, "r²SCAN-D4": 0.29, "B2GP-PLYP-D3(BJ)": 0.32, "CCSD(T)": 0.26}, {"member": "e⁻ + SbH2(SH) → SbH2 + SH⁻", "ωB97M-V": 0.22, "PBE0-D3(BJ)": 0.33, "r²SCAN-D4": 0.24, "B2GP-PLYP-D3(BJ)": 0.29, "CCSD(T)": 0.22}], "agreement": {"margin": 0.05, "all methods": {"on_each_member's_sign": {"agree": 5, "disagree": 0}, "on_each_pair's_order": {"agree": 8, "disagree": 1, "too_close_to_tell": 1}}, "PBE0-D3(BJ) against ωB97M-V": {"on_each_member's_sign": {"agree": 5, "disagree": 0}, "on_each_pair's_order": {"agree": 9, "disagree": 1}, "mean_difference": 0.108, "mean_absolute_difference_as_percent_of_the_mean_size": 21.3, "mean_absolute_difference_in_changes_between_members_as_percent_of_their_mean_size": 28.6}, "r²SCAN-D4 against ωB97M-V": {"on_each_member's_sign": {"agree": 5, "disagree": 0}, "on_each_pair's_order": {"agree": 8, "disagree": 1, "too_close_to_tell": 1}, "mean_difference": 0.058, "mean_absolute_difference_as_percent_of_the_mean_size": 21.0, "mean_absolute_difference_in_changes_between_members_as_percent_of_their_mean_size": 35.9}, "B2GP-PLYP-D3(BJ) against ωB97M-V": {"on_each_member's_sign": {"agree": 5, "disagree": 0}, "on_each_pair's_order": {"agree": 8, "disagree": 1, "too_close_to_tell": 1}, "mean_difference": 0.05, "mean_absolute_difference_as_percent_of_the_mean_size": 11.8, "mean_absolute_difference_in_changes_between_members_as_percent_of_their_mean_size": 17.3}, "CCSD(T) against ωB97M-V": {"on_each_member's_sign": {"agree": 5, "disagree": 0}, "on_each_pair's_order": {"agree": 8, "disagree": 1, "too_close_to_tell": 1}, "mean_difference": -0.016, "mean_absolute_difference_as_percent_of_the_mean_size": 6.3, "mean_absolute_difference_in_changes_between_members_as_percent_of_their_mean_size": 9.7}}}, {"quantity": "the threshold at 0 K of dissociative ionisation, in eV", "methods_and_checks": ["A threshold is the least energy that an electron has to bring for the parts at rest, with no barrier or resonance calculated, and a negative one means that the step gives out energy. Single points in PySCF, in a triple-zeta basis with diffuse functions (quadruple zeta for CCSD(T)), on ωB97X-D3(BJ) structures, with a shared spin–orbit shift and, unless the value is vertical, zero-point energy. A member may never have been made. Each ion has the lowest form that any start reached. Other isomers weren't searched for, and may lie lower. The check that follows covers only the members that are marked as within it. On 16 measured thresholds of dissociative ionisation (of halomethanes, three hydrides and three carbonyls), ωB97M-V is off by a mean of 0.25 eV (2.1%), which passes the limit of 3% that was set beforehand, as do its trends."], "members": [{"member": "e⁻ + AlH2(SH) → AlH2⁺ + SH + 2 e⁻", "ωB97M-V": 11.15, "PBE0-D3(BJ)": 11.23, "r²SCAN-D4": 11.28, "B2GP-PLYP-D3(BJ)": 11.13, "CCSD(T)": 11.22}, {"member": "e⁻ + SiH2(SH) → SiH2⁺ + SH + 2 e⁻", "ωB97M-V": 11.79, "PBE0-D3(BJ)": 12.0, "r²SCAN-D4": 12.04, "B2GP-PLYP-D3(BJ)": 11.78, "CCSD(T)": 11.9}, {"member": "e⁻ + PH2(SH) → PH2⁺ + SH + 2 e⁻", "ωB97M-V": 12.52, "PBE0-D3(BJ)": 12.79, "r²SCAN-D4": 12.85, "B2GP-PLYP-D3(BJ)": 12.5, "CCSD(T)": 12.53}, {"member": "e⁻ + AsH2(SH) → AsH2⁺ + SH + 2 e⁻", "ωB97M-V": 11.85, "PBE0-D3(BJ)": 12.07, "r²SCAN-D4": 12.17, "B2GP-PLYP-D3(BJ)": 11.85, "CCSD(T)": 11.85}, {"member": "e⁻ + SbH2(SH) → SbH2⁺ + SH + 2 e⁻", "ωB97M-V": 11.12, "PBE0-D3(BJ)": 11.26, "r²SCAN-D4": 11.32, "B2GP-PLYP-D3(BJ)": 11.08, "CCSD(T)": 11.06}], "agreement": {"margin": 0.05, "all methods": {"on_each_member's_sign": {"agree": 5, "disagree": 0}, "on_each_pair's_order": {"agree": 8, "disagree": 0, "too_close_to_tell": 2}}, "PBE0-D3(BJ) against ωB97M-V": {"on_each_member's_sign": {"agree": 5, "disagree": 0}, "on_each_pair's_order": {"agree": 9, "disagree": 0, "too_close_to_tell": 1}, "mean_difference": 0.184, "mean_absolute_difference_as_percent_of_the_mean_size": 1.6, "mean_absolute_difference_in_changes_between_members_as_percent_of_their_mean_size": 13.1}, "r²SCAN-D4 against ωB97M-V": {"on_each_member's_sign": {"agree": 5, "disagree": 0}, "on_each_pair's_order": {"agree": 9, "disagree": 0, "too_close_to_tell": 1}, "mean_difference": 0.246, "mean_absolute_difference_as_percent_of_the_mean_size": 2.1, "mean_absolute_difference_in_changes_between_members_as_percent_of_their_mean_size": 14.9}, "B2GP-PLYP-D3(BJ) against ωB97M-V": {"on_each_member's_sign": {"agree": 5, "disagree": 0}, "on_each_pair's_order": {"agree": 9, "disagree": 0, "too_close_to_tell": 1}, "mean_difference": -0.018, "mean_absolute_difference_as_percent_of_the_mean_size": 0.2, "mean_absolute_difference_in_changes_between_members_as_percent_of_their_mean_size": 2.6}, "CCSD(T) against ωB97M-V": {"on_each_member's_sign": {"agree": 5, "disagree": 0}, "on_each_pair's_order": {"agree": 8, "disagree": 0, "too_close_to_tell": 2}, "mean_difference": 0.026, "mean_absolute_difference_as_percent_of_the_mean_size": 0.4, "mean_absolute_difference_in_changes_between_members_as_percent_of_their_mean_size": 11.7}}}, {"quantity": "the threshold at 0 K of dissociative attachment, with the electron on what remains, in eV", "methods_and_checks": ["A threshold is the least energy that an electron has to bring for the parts at rest, with no barrier or resonance calculated, and a negative one means that the step gives out energy. Single points in PySCF, in a triple-zeta basis with diffuse functions (quadruple zeta for CCSD(T)), on ωB97X-D3(BJ) structures, with a shared spin–orbit shift and, unless the value is vertical, zero-point energy. A member may never have been made. Each ion has the lowest form that any start reached. Other isomers weren't searched for, and may lie lower. Thresholds of attachment aren't checked against measurements."], "members": [{"member": "e⁻ + AlH2(SH) → AlH2⁻ + SH", "ωB97M-V": 3.07, "PBE0-D3(BJ)": 3.01, "r²SCAN-D4": 3.06, "B2GP-PLYP-D3(BJ)": 3.14, "CCSD(T)": 3.01}, {"member": "e⁻ + SiH2(SH) → SiH2⁻ + SH", "ωB97M-V": 1.77, "PBE0-D3(BJ)": 1.82, "r²SCAN-D4": 1.79, "B2GP-PLYP-D3(BJ)": 1.85, "CCSD(T)": 1.73}, {"member": "e⁻ + PH2(SH) → PH2⁻ + SH", "ωB97M-V": 1.61, "PBE0-D3(BJ)": 1.66, "r²SCAN-D4": 1.57, "B2GP-PLYP-D3(BJ)": 1.6, "CCSD(T)": 1.53}, {"member": "e⁻ + AsH2(SH) → AsH2⁻ + SH", "ωB97M-V": 1.35, "PBE0-D3(BJ)": 1.41, "r²SCAN-D4": 1.34, "B2GP-PLYP-D3(BJ)": 1.37, "CCSD(T)": 1.28}, {"member": "e⁻ + SbH2(SH) → SbH2⁻ + SH", "ωB97M-V": 1.17, "PBE0-D3(BJ)": 1.22, "r²SCAN-D4": 1.17, "B2GP-PLYP-D3(BJ)": 1.23, "CCSD(T)": 1.13}], "agreement": {"margin": 0.05, "all methods": {"on_each_member's_sign": {"agree": 5, "disagree": 0}, "on_each_pair's_order": {"agree": 10, "disagree": 0}}, "PBE0-D3(BJ) against ωB97M-V": {"on_each_member's_sign": {"agree": 5, "disagree": 0}, "on_each_pair's_order": {"agree": 10, "disagree": 0}, "mean_difference": 0.03, "mean_absolute_difference_as_percent_of_the_mean_size": 3.0, "mean_absolute_difference_in_changes_between_members_as_percent_of_their_mean_size": 5.7}, "r²SCAN-D4 against ωB97M-V": {"on_each_member's_sign": {"agree": 5, "disagree": 0}, "on_each_pair's_order": {"agree": 10, "disagree": 0}, "mean_difference": -0.008, "mean_absolute_difference_as_percent_of_the_mean_size": 0.9, "mean_absolute_difference_in_changes_between_members_as_percent_of_their_mean_size": 3.1}, "B2GP-PLYP-D3(BJ) against ωB97M-V": {"on_each_member's_sign": {"agree": 5, "disagree": 0}, "on_each_pair's_order": {"agree": 10, "disagree": 0}, "mean_difference": 0.044, "mean_absolute_difference_as_percent_of_the_mean_size": 2.7, "mean_absolute_difference_in_changes_between_members_as_percent_of_their_mean_size": 5.5}, "CCSD(T) against ωB97M-V": {"on_each_member's_sign": {"agree": 5, "disagree": 0}, "on_each_pair's_order": {"agree": 10, "disagree": 0}, "mean_difference": -0.058, "mean_absolute_difference_as_percent_of_the_mean_size": 3.2, "mean_absolute_difference_in_changes_between_members_as_percent_of_their_mean_size": 2.6}}}]}